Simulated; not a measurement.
{"formula": "Ag2MgF4", "space_group": "Cmmm", "property": "refractive index and optical absorption", "method": {"name": "r²SCAN by independent particles, moved to HSE06's gap, without excitons, local fields, phonons or spin–orbit coupling", "program": "dft", "known_error": "In our tests on 54 crystals with direct gaps over 1.2 eV, it missed the refractive index measured below the gap by 3% on average, while Abbe numbers were about a quarter too high, and absorption near the edge was often only half the measured."}, "notes": ["The onsets share the error of HSE06's gap. In our tests on 80 compounds of Cu or Ag, HSE06 missed the measured gap by 0.35 eV on average, and was usually too narrow.", "The remaining notes are on the crystal's structure and ground state.", "r²SCAN puts Cu's and Ag's filled d levels too high, so such a compound's gap is typically 1 to 2 eV too narrow, and can close."], "caution": "Some of these results are doubtful; see the notes after them.", "structure": {"cell": {"a": 7.576, "b": 9.608, "c": 3.04}, "sites": [["Ag", "4e", 0.25, 0.25, 0], ["Mg", "2c", 0.5, 0, 0.5], ["F", "4g", 0.3277, 0, 0], ["F", "4j", 0, 0.2948, 0.5]], "relaxed_in": "r²SCAN", "starting_structure": "a calculated one, made by putting other elements into a structure from the Materials Project or the Crystallography Open Database and relaxing it with the learned potential PET-OMat"}, "values": {"refractive_index_at_long_wavelengths": 1.56, "electronic_permittivity": 2.45, "refractive_index_at_589_nm": 1.59, "refractive_index_at_589_nm_by_polarisation": {"along a": 1.59, "along b": 1.55, "along c": 1.61}, "birefringence_at_long_wavelengths": 0.054, "birefringence_at_589_nm": 0.059, "abbe_number": 36, "onset_of_direct_absorption_at_1_per_μm_eV": 4.23, "onset_above_band_gap_eV": 1.31, "onset_of_direct_absorption_at_10_per_μm_eV": 5.43, "direct_absorption_at_589_nm_per_μm": 0, "efficiency_of_an_ideal_solar_cell_0.5_μm_thick_by_direct_absorption_percent": 0.1}, "ground_state": {"method": "r²SCAN", "program": "dft", "energy_above_hull_meV_per_atom": 67, "magnetic_order": "none"}, "notes_on_the_results": {"notes": ["Every transition is moved up by 1.43 eV, which makes the least direct gap 3.25 eV, as in HSE06. The band gap in HSE06 is 2.92 eV, and without phonons nothing is absorbed between the two.", "The transition across r²SCAN's least direct gap, at Γ, is forbidden or nearly so: its Kane energy 2|p|²/m is under 0.01 eV. The first transition at that point whose mean Kane energy is 1 eV or more lies 2.76 eV higher.", "Direct absorption that is under 1 per μm, but can still matter in a thick piece, begins at the least direct gap of 3.25 eV.", "The polarisations' onsets lie close together: their spread, from where one reaches 1 per μm to where all do, is 0.04 eV.", "Up to 10 eV, the mean ε₂, smoothed, has a peak of 1.3 at 8.1 eV.", "Sunlight (AM1.5G) offers 2.3 mA/cm² above the band gap of 2.92 eV, of which a film 500 nm thick on a mirror, with no reflection at its front, absorbs 0.0 by direct transitions. With only the radiative loss of a perfect absorber with that gap, a film's efficiency would be 0.1%. With so indirect a gap a real film also absorbs with a phonon's help, as silicon does, and could be far more efficient.", "Spin–orbit coupling, which is left out, narrows the band gap by 0.07 eV, and may move the onsets by as much.", "The remaining notes are on the crystal's structure and ground state.", "Another structure of this formula, one from Alexandria in space group I4/mmm, lies 30 meV per atom below the crystal."]}, "run_times": {"this_property": ["HSE06 single point with band energies (7 atoms, 96 k-points, bands at 1 k-point): 15 s on 16 vCPUs (AMD EPYC).", "r²SCAN single point with independent-particle optics, 2 runs (7 atoms, 150 k-points): 8 s (1 k-point for the optics, 12 empty bands) and 82 s (24 empty bands) on 4 vCPUs (AMD EPYC).", "Together these used 10 vCPU-minutes."]}}